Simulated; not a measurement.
{"molecule": "Ga(OAc)", "what": "The cross section and rate for the ionisation of (acetato)gallium by electrons, with its polarisability, in the gas", "formula": "C2H3GaO2", "ligands": {"OAc": "acetato"}, "about": "Each species is calculated as one molecule in vacuum, in its lowest form found. Molecules are chosen to fill series, and some have never been made.", "series": ["The ions of M(OAc), in the gas", "The ions of GaX, in the gas", "The ions of GaMeₙ(OAc), in the gas", "The ions of Ga(OAc)ₙ, in the gas"], "method": {"structure": "The lowest form found of the neutral, a singlet, from starts that the learned potential OrbMol-v2 proposed. It was relaxed in ωB97X-D3(BJ), in PySCF.", "cross_section": "The binary-encounter-Bethe (BEB) model of Kim and Rudd (Phys. Rev. A 50, 3954), a formula with no fitted constant, on the binding and kinetic energies of Hartree–Fock orbitals from PySCF 2.15.1. Those are in def2-TZVP. The level with the largest share (96%) of the orbital that ωB97X-D3(BJ)'s ion lacks is moved to ωB97M-V's vertical ionisation energy, as is any that lies above that, and the others keep Hartree–Fock's energies, which are often too deep. The rates depend strongly on those levels, so they're rougher than the peak. It's the total over all the ions that a collision gives, but leaves out excitation followed by autoionisation. Orbitals of like energies are listed together. Atoms beyond Ne have that basis uncontracted, and SBKJC core potentials, after Huo and Kim (Chem. Phys. Lett. 319, 576). Ionisation from those cores is left out.", "on_G₀W₀'s_levels": "The same sum, on ωB97X-D3(BJ)'s orbitals in that basis, with their binding energies from PySCF's G₀W₀ (density-fitted, by analytic continuation), and with no level moved. Each estimates a band of the photoelectron spectrum, without spin–orbit coupling, though beyond about 20 eV a real band often breaks up into satellites. Levels that DFT puts deeper than 40 eV only keep DFT's energies, and are marked so. A level's make-up is Löwdin's, in the free atoms' orbitals.", "dipole_and_polarisability": "ωB97M-V without its VV10 term, in PySCF, with all electrons in x2c-TZVPPall and diffuse functions. The polarisability is the electronic part alone, from the dipole in small static fields."}, "checks_against_measurements": ["On 13 measured peak cross sections of main-group molecules (etchants, CO2 and halides of Si, Ga, Ge and Sn), BEB on Hartree–Fock's levels is off by a mean of 1.54 Å² (20.6%), and it misses the limits that were set beforehand (20% in values, 50% in their differences, and 85% of those with the right sign). Its mean signed error is -9.8%, and its largest is 3.71 Å². Its differences between related molecules are 38% off, and 10 of the 11 that are clearly not zero have the right sign. On those 13, BEB on G₀W₀'s levels is off by 22.7%, and misses the limits too. On 7 more (alcohols, oxides of nitrogen and C2H2), which are too few to judge, the two are off by 12.5% and 20.6%, or 16.1% and 19.5% with a rough value for SiMe4.", "The rates, and the cross sections away from the peak, aren't checked.", "On 240 measured photoelectron bands up to 20 eV, of 50 small closed-shell molecules with no metal (matched in order), G₀W₀ is off by a mean of 0.24 eV (1.6%) and at most 1.0 eV, which passes the limit of 3% that was set beforehand. On 58 measured first bands of closed shells, many with heavy atoms, G₀W₀ is off by a mean of 0.15 eV (1.3%) and at most 0.5 eV, which passes the limit of 3% that was set beforehand. Radicals' aren't checked.", "On 16 measured polarisabilities (of hydrides, halides, three metallocenes and OsO4), ωB97M-V is off by a mean of 0.31 Å³ (3.6%), which passes the limit of 6% that was set beforehand, as do its trends. It had no case like this one, so this counts as unchecked."], "vertical_ionisation_energy_eV": {"ωB97M-V": 9.26, "PBE0-D3(BJ)": 9.08, "r²SCAN-D4": 9.0, "B2GP-PLYP-D3(BJ)": 9.16, "CCSD(T)": 9.31}, "Hartree–Fock_orbitals_[binding_eV,kinetic_eV,electrons]": [[9.2, 30.3, 2, "moved to the ionisation energy"], [12.5, 61.1, 2], [12.8, 67.1, 2], [14.2, 44.4, 2], [15.0, 36.6, 2], [15.5, 34.6, 2], [17.4, 37.1, 2], [18.2, 56.6, 2], [18.5, 50.5, 2], [20.8, 57.7, 2], [27.6, 39.6, 2], [31.8, 351.7, 10], [35.9, 80.0, 2], [39.3, 67.4, 2], [123.0, 166.7, 6], [179.0, 88.7, 2], [307.8, 436.0, 4], [559.2, 794.4, 4]], "BEB_cross_section_Å²": {"10 eV": 0.122, "12 eV": 0.46, "15 eV": 1.17, "20 eV": 2.96, "30 eV": 5.93, "50 eV": 8.72, "70 eV": 9.59, "100 eV": 9.67, "200 eV": 8.18, "500 eV": 5.17, "1000 eV": 3.27}, "its_peak": {"eV": 86, "Å²": 9.73}, "BEB_rate_coefficient_for_Maxwellian_electrons_m³_per_s": {"kT = 2 eV": {"value": 2.4e-16, "with_the_methods'_highest_and_lowest_ionisation_energies": [2.3e-16, 2.7e-16]}, "kT = 3 eV": {"value": 1.8e-15, "with_the_methods'_highest_and_lowest_ionisation_energies": [1.7e-15, 1.9e-15]}, "kT = 5 eV": {"value": 1.1e-14, "with_the_methods'_highest_and_lowest_ionisation_energies": [1.1e-14, 1.2e-14]}, "kT = 10 eV": {"value": 6e-14, "with_the_methods'_highest_and_lowest_ionisation_energies": [6e-14, 6.2e-14]}}, "on_G₀W₀'s_levels": {"G₀W₀_levels_[binding_eV,kinetic_eV,electrons,make-up]": [[9.2, 39.6, 2, "47% Ga 4s, 29% O 2p"], [11.1, 66.7, 4, "97% O 2p"], [13.2, 40.2, 2, "39% Ga 4s, 29% O 2p"], [13.9, 38.1, 2, "43% C 2p, 29% O 2p"], [14.5, 38.2, 2, "46% C 2p, 29% H 1s"], [16.0, 36.8, 2, "51% C 2p, 33% O 2p"], [16.2, 55.6, 4, "54% O 2p, 24% C 2p"], [18.4, 54.4, 2, "33% O 2p"], [24.3, 53.1, 2, "46% C 2s, 24% H 1s"], [26.4, 351.1, 10, "99% Ga 3d"], [30.0, 79.5, 2, "67% O 2s, 28% C 2p"], [33.2, 67.3, 2, "52% O 2s, 25% C 2s"], [105.0, 165.6, 6, "100% Ga 3p", "DFT's"], [155.9, 87.9, 2, "100% Ga 3s", "DFT's"], [281.5, 435.5, 4, "99% C 1s", "DFT's"], [522.7, 793.8, 4, "100% O 1s", "DFT's"]], "BEB_cross_section_Å²": {"10 eV": 0.112, "12 eV": 0.522, "15 eV": 1.49, "20 eV": 3.7, "30 eV": 7.03, "50 eV": 10.1, "70 eV": 11.0, "100 eV": 11.1, "200 eV": 9.33, "500 eV": 5.88, "1000 eV": 3.71}, "its_peak": {"eV": 84, "Å²": 11.2}, "BEB_rate_coefficient_for_Maxwellian_electrons_m³_per_s": {"kT = 2 eV": 2.8e-16, "kT = 3 eV": 2.1e-15, "kT = 5 eV": 1.4e-14, "kT = 10 eV": 7.2e-14}, "agreement": "Its first level, at 9.20 eV, is 1% below ωB97M-V's vertical ionisation energy. Its peak is 15% above that on Hartree–Fock's levels, and its rate at kT = 3 eV is 20% above theirs."}, "in_ωB97M-V": {"dipole_moment_D": 0.5, "mean_polarisability_Å³": 9.36}, "atoms_in_ωB97X-D3(BJ)_Å": "Ga 0.000 0.000 0.000; O 0.113 2.046 0.597; C -0.970 2.278 -0.022; C -1.542 3.665 -0.065; O -1.551 1.324 -0.625; H -1.252 4.222 0.825; H -2.626 3.624 -0.170; H -1.131 4.173 -0.941", "run_times": ["ωB97X-D3(BJ) relaxations of a neutral species, with its vibrations, and its single points in four functionals and with spin–orbit coupling, and its ions at that structure, its Hartree–Fock orbitals and its dipole in small fields, in PySCF (8 atoms): 736 s on 4 vCPUs (AMD EPYC).", "ωB97X-D3(BJ) single points of a neutral and its cation, with the neutral's Hartree–Fock orbitals and G0W0 levels, in PySCF (8 atoms): 71 s on 4 vCPUs (AMD EPYC)."]}